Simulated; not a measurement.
{"film": "amorphous In–Ga oxide (In:Ga = 2:1)", "defect": "an oxygen vacancy", "series": "Oxygen vacancies in amorphous In–Ga oxide (In:Ga = 2:1), from site to site", "method": "Plane-wave PAW DFT in our DFT code, at the one k-point (¼, ¼, ¼) and at the film's own fixed lattice. r²SCAN found the structures, with the middle of a smooth cutoff at 330 eV in the searches and then at 540 eV. HSE06, DD-PBE0 and HISS are single points at those structures, at 510 eV. DD-PBE0 has 1/ε∞ = 0.259 of exact exchange, by the film's calculated ε∞, and HISS is a double range-separated hybrid. An even number of electrons was relaxed without spin, and then tested for a lower magnetic state in r²SCAN, but in the hybrids only at saddles with a narrow gap. \"HSE06, relaxed\" is no single point, but has each structure converged again in HSE06. At each charge DFT relaxed starting structures about the site, and for a full shell that stayed there a learned potential proposed more. The lowest form at the site was taken, which needn't be the lowest in the cell. Where hops were searched, it then settled, step by step, into any lower minimum that it reaches with its electrons kept, either over less than 0.2 eV or, if that minimum is no hop away, by a way no higher than its lowest hop. Values are for the settled form unless they say otherwise. A vacancy lies at that O site of the perfect film which is left over when all O are matched to those by the least movement, so it can move while trapped electrons stay on some of the same metals. An ionised one often settles at another site, and its main level then includes that move. Annealing, which wasn't done, would let an ionised one find lower sites and the glass close up further about it, and so raise its levels. A formation energy has the Fermi level at the conduction edge, counts O from ½O₂ and H from ½H₂ at rest, and has Kumagai and Oba's correction for a charge's images. A level (q/q′) is the Fermi level at which those charges tie. Levels are counted from the same method's conduction edge in the perfect cell, with its atoms at rest, so a negative one is in the gap and a positive one in the band. That edge is at Γ, from a 2×2×2 mesh. Electrons that spread over more than a quarter of the atoms are the band's, and give no value. Atoms' shares and charges, lengths and harmonic wavenumbers are r²SCAN's. A free energy adds the ideal gas and three modes for each atom that comes or goes, and no other change in the film's vibrations or edges. To see whether the glass itself had relaxed, each full shell's form was undone, with any missing O put back in the best of up to 25 holes. A form one hop away wasn't, and may include such a gain. It's the end of one of the lowest few hops, and others may end lower. In, Ga and Zn count as bonded to O within 2.65, 2.35 and 2.5 Å, and to H within 2.45, 2.2 and 2.25. A bond to O is broken or made if it passes that by 0.15 Å on both sides. Coordinates are in Å from the O, the vacant site, the H or the middle of two H.", "film's_making": "The film is modelled by 8 cubic, periodic and stoichiometric cells of 180 atoms, with no surface and no hydrogen of their own. A learned potential cooled each from a melt, at 10 K/ps from 1,900 to 700 K, at no pressure. r²SCAN relaxed the cells to zero pressure, though a cube keeps a shear stress of about 1 GPa, and aged them: it put a vacancy (neutral, and +2) or a proton at each O, or a hydride beside each metal atom, relaxed, undid that and relaxed again, and kept any form that was over 0.04 eV lower with no O–O or metal–metal bond. A wider search can still find lower ones. A sputtered or ALD film isn't made so, and its structure may differ.", "known_errors": "At 34 sites r²SCAN's search was repeated with twice the effort and another seed. Of their 60 forms, 49 kept their energy within 0.05 eV. Seven came out lower, by up to 0.4 eV (about 30% of r²SCAN's gap), and four higher, by up to 0.75. Forms in five compositions were relaxed again in cells eight times as large, in r²SCAN at the lower cutoff and with no new search. Some bare vacancies then gave their electrons to the band, and fell by 0.4 to 1.5 eV (30% of r²SCAN's gap or more), so the small cell can hold forms that a film wouldn't. They were all three neutral ones whose filled level lay within 0.3 eV of the conduction edge, three of 13 from there to 0.7, and seven of nine at +1 within 0.6, but none of 13 deeper forms. With electrons kept at the defect, 39 levels moved by 0.05 eV (root mean square; 4% of that gap), and 81 formation energies by 0.06, but 20 others, in which more than five atoms move over 0.5 Å, by 0.18 (15%). At the same structures, 16 r²SCAN levels differed in VASP by 0.04 eV, and 40 formation energies by 0.07 (root mean squares; 3 and 5% of the gap). From each method's conduction edge, 29 levels lay on average 0.57 eV higher in r²SCAN than in the RPA with G₀W₀'s edge, and 0.40 higher in HSE06 (19 and 14% of G₀W₀'s gap). DD-PBE0's and HISS's differed from the RPA's by 2 and 5% of it (root mean squares), though their gaps are 17% wider. Where the ionised vacancy barely stays at its site, how far it settles depends on the search. ", "lab_check": "We found no measured thermodynamic level or formation energy of this defect in an amorphous film, so those and their trends with composition are unchecked. In crystalline ZnO, each method makes the vacancy deep, with no stable +1 charge, as is observed. Its filled level's depth there was 32% (1.0 eV) less than its absorption peak's energy in HSE06, which misses our bar of 0.8 eV, and 9 to 11% less in DD-PBE0 and HISS. With no bar set, 53 neutral vacancies' filled levels in amorphous InGaZnO₄ were compared with the mean optical depths of states in two sorts of transistor, which were put down to vacancies only by comparison with DFT. On average HSE06's were 17 and 31% too shallow, DD-PBE0's 36 and 13% too deep, and HISS's within 15%. HSE06's gap of amorphous InGaZnO₄ is 21% under measured ones, and DD-PBE0's and HISS's are 8 to 9% over.", "cell": {"atoms": "In48 Ga24 O108", "side_Å": 13.15, "film's_density_g/cm³": 6.44}, "site": "cell 2, site 110 (In2Ga), an O that was chosen at random, apart from its cell's others", "that_O_in_the_perfect_film": {"its_metals_(and_how_many_O_each_has)": "Ga at 1.81 Å (4 O), In at 2.10 Å (6 O), In at 2.20 Å (6 O)", "Bader_charge_e": -1.31, "electron's_potential_energy_over_the_mean_at_O_eV": 0.4, "atoms_within_3.5_Å_xyz": "O 0.00 0.00 0.00; Ga 0.42 1.66 -0.59; In -0.27 -0.80 1.92; In 1.42 -1.14 -1.22; O 1.91 1.13 -1.62; O 0.49 -2.75 -0.32; O -2.71 0.72 -0.69; O 0.13 -0.56 -2.83; O 0.13 2.75 0.90; In -1.89 -0.35 -2.42; O -1.77 -2.20 1.32; O -2.12 0.49 2.25; O 1.66 -1.79 1.99; O 0.32 1.12 3.02; Ga -1.14 2.11 2.23; O -0.35 2.79 -1.86; O -2.38 -2.02 -1.31; In -3.22 -0.89 0.55"}, "cell's_gap_eV": {"r²SCAN": 1.54, "HSE06": 2.53, "DD-PBE0": 3.31, "HISS": 3.49, "HSE06, relaxed": 2.58}, "calculated_static_permittivity_in_the_correction": 14.8, "charges": [{"charge": "+2", "starting_structures": "31, of which 1 went to another place or bonding", "film's_change": {"furthest_move": "Ga by 1.10 Å", "move_over_0.5_Å": "1 Ga, 4 O and 3 In", "bonds_broken": "4 In–O", "bonds_made": "5 In–O and 1 Ga–O"}, "atoms_within_3.5_Å_xyz": "O 0.17 -2.04 0.08; In -0.37 -1.00 1.96; In 1.44 -1.15 -1.27; O 1.96 1.08 -1.36; O 0.10 -0.36 -2.67; O -2.56 0.72 -0.63; Ga 1.05 2.57 -0.78; O -0.01 2.82 0.68; O 0.32 1.03 2.76; O -2.12 0.45 2.22; In -1.95 -0.34 -2.44; Ga -1.16 2.10 2.10; O 1.71 -1.83 2.17; O -2.04 -2.23 1.42; O -2.50 -1.97 -1.29", "formation_energy_eV": {"r²SCAN": 2.12, "HSE06": 2.21, "DD-PBE0": 2.91, "HISS": 3.28, "HSE06, relaxed": 2.29}, "of_which_the_images'_correction_in_r²SCAN_eV": 0.3, "a_lower_form_one_hop_away": {"hop": "the vacancy moves", "barrier_in_r²SCAN_eV": 2.54, "formation_energy_eV": {"r²SCAN": 2.01, "HSE06": 2.21, "DD-PBE0": 2.92, "HISS": 3.44, "HSE06, relaxed": 2.23}}}, {"charge": "+1", "starting_structures": "5, of which 4 gave electrons to the conduction band", "trapped_electrons": {"of_the_highest_filled_level": "Ga with 3 O has 23% (and gains 0.39 e), In with 6 O has 8% (and gains 0.14 e)", "closest_of_those_metals": "Ga–In at 3.71 Å, against 3.59 in the perfect film"}, "film's_change": {"furthest_move": "O by 0.58 Å", "move_over_0.5_Å": "1 O", "bonds_broken": "1 In–O", "bonds_made": "3 In–O"}, "trapped_electrons'_Kohn–Sham_level_eV": {"r²SCAN": -0.23, "HSE06": -0.59, "DD-PBE0": -1.27, "HISS": -1.04}, "formation_energy_eV": {"r²SCAN": 3.71, "HSE06": 3.79, "DD-PBE0": 4.18, "HISS": 4.76}, "of_which_the_images'_correction_in_r²SCAN_eV": 0.12}, {"charge": "0", "starting_structures": "32, of which 9 gave electrons to the conduction band", "trapped_electrons": {"of_the_highest_filled_level": "Ga with 3 O has 24% (and gains 0.73 e), In with 5 O has 14% (and gains 0.36 e)", "closest_of_those_metals": "Ga–In at 3.08 Å, against 3.59 in the perfect film"}, "film's_change": {"furthest_move": "O by 0.38 Å", "bonds_made": "1 In–O"}, "atoms_within_3.5_Å_xyz": "Ga 0.21 1.40 -0.49; In -0.19 -0.71 1.71; In 1.54 -1.22 -1.36; O 0.42 -2.48 -0.18; O 1.87 0.99 -1.45; O -2.61 0.75 -0.66; O 0.11 -0.55 -2.79; O -0.02 2.78 0.79; O -1.78 -2.13 1.33; O -2.13 0.53 2.26; In -1.93 -0.39 -2.48; O 1.76 -1.74 1.99; O 0.34 1.19 2.97; O -0.22 2.50 -2.07; Ga -1.16 2.16 2.23; O -2.39 -2.00 -1.30; In -3.24 -0.85 0.56", "trapped_electrons'_Kohn–Sham_level_eV": {"r²SCAN": -0.36, "HSE06": -0.83, "DD-PBE0": -1.53, "HISS": -1.31, "HSE06, relaxed": -0.97}, "formation_energy_eV": {"r²SCAN": 3.79, "HSE06": 3.6, "DD-PBE0": 3.64, "HISS": 4.15, "HSE06, relaxed": 3.61}}], "level_(+2/0)_from_the_conduction_edge_eV": {"r²SCAN": 0.83, "HSE06": 0.7, "DD-PBE0": 0.37, "HISS": 0.44, "HSE06, relaxed": 0.66}, "that_level_with_the_lower_forms_one_hop_away_eV": {"r²SCAN": 0.89, "HSE06": 0.7, "DD-PBE0": 0.36, "HISS": 0.35, "HSE06, relaxed": 0.69}, "stable_charge_at_the_conduction_edge,_before_any_hop": {"r²SCAN": "+2", "HSE06": "+2", "DD-PBE0": "+2", "HISS": "+2", "HSE06, relaxed": "+2"}, "those_methods_agree_on_it": true, "levels_with_every_charge_at_the_chosen_site_eV": {"(+2/+1)": {"r²SCAN": 1.59, "HSE06": 1.58, "DD-PBE0": 1.27, "HISS": 1.48}, "(+1/0)": {"r²SCAN": 0.08, "HSE06": -0.19, "DD-PBE0": -0.54, "HISS": -0.61}}, "correlation_energy_U_there,_the_second_electron's_level_less_the_first's_eV": {"r²SCAN": -1.51, "HSE06": -1.77, "DD-PBE0": -1.81, "HISS": -2.1}, "notes": ["At charge +1, in relaxed HSE06, the electrons lie in the conduction band, so there is no value.", "At charge +1, in r²SCAN and HSE06, the highest filled level lies over the conduction edge or within 0.6 eV of it, so in a larger cell the band may take its electrons.", "At charge +1, the program warns of gap_may_close in relaxed HSE06.", "At charge +1, relaxing in HSE06 led to another structure, with a move of 0.8 Å, so that has no value.", "At charge 0, r²SCAN's search found a way under 0.2 eV high on which it gives electrons to the conduction band."], "note_on_the_runs": "A run of rough relaxations has up to four, with the time of all and the steps of the longest.", "run_times": ["rough r²SCAN relaxations of a search, in our DFT code, 20 runs (179 to 180 atoms): 46 to 308 s each on 8 vCPUs (AMD EPYC, Intel Xeon).", "relaxations with a learned potential, and not DFT, 2 runs (179 atoms): 4 to 5 s each on one shared H100.", "rough r²SCAN relaxations of a search, in our DFT code, 11 runs (179 to 180 atoms): 215 to 2,233 s each on 4 vCPUs (AMD EPYC, Intel Xeon).", "r²SCAN relaxation and single point, in our DFT code, 5 runs (179 to 180 atoms): 231 to 744 s each on 8 vCPUs (AMD EPYC, Intel Xeon).", "single points in HSE06, DD-PBE0, HISS, with the search for lower states, in our DFT code, 3 runs (179 atoms): 67 to 200 s each on one H100.", "HSE06 relaxation and single point, in our DFT code, 3 runs (179 atoms): 23 to 54 s each on one H100.", "the molecule O₂ in each method, in our DFT code (2 atoms): 82 s on one H200.", "r²SCAN force constants by finite differences, in our DFT code (180 atoms): 269 s on 8 vCPUs (AMD EPYC).", "single points in HSE06, DD-PBE0, HISS, with the search for lower states, in our DFT code (180 atoms): 37 s on one H200.", "HSE06 relaxation and single point, in our DFT code (180 atoms): 24 s on one H200.", "single points in r²SCAN, HSE06, DD-PBE0, HISS, with the search for lower states, in our DFT code (180 atoms): 130 s on one H200.", "single points in HSE06, with the search for lower states, in our DFT code (180 atoms): 37 s on one H200."]}